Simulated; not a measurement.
{"subject": "GaN with Zr on 6.25% of the Ga sites (2.7×10²¹ cm⁻³)", "series": ["Dopants on 6.25% of the Ga sites of GaN (2.7×10²¹ cm⁻³)", "Zr on Ga in GaN"], "host": {"name": "GaN", "space_group": "P6_3mc", "conventional_vectors_ang": {"a": [1.592, 2.757, 0.0], "b": [1.592, -2.757, 0.0], "c": [0.0, 0.0, -5.184]}, "about": "Its lattice was relaxed beforehand in our DFT code, with r²SCAN.", "conduction_edge_at": "Γ", "valence_edge_at": "Γ"}, "cell": {"about": "One neutral dopant in a periodic cell with the undoped lattice, so the dopants form an ordered array, all of them substitutional, with no pairs, clusters or compensating defects. It doesn't show whether so much can be dissolved, or how much of it would be active in a real sample. In particular, one neutral dopant can't form a negative DX centre by taking another's electron.", "formula": "Ga15N16Zr", "nearest_dopants_apart_ang": 6.4, "vectors_ang": [[3.184, -5.515, 0.0], [-3.184, -5.515, 0.0], [0.0, 0.0, -10.369]]}, "structure": {"method": "r²SCAN in VASP 6.6.1 (our patched build), on a k-mesh of 4×4×4, shifted off Γ, with our own optimiser. PBEsol first relaxed 6 starts with no symmetry in a cell of 72 atoms: the dopant on its site, with its neighbours moved out or in, with a bond broken in either of two ways, and shaken. r²SCAN then relaxed the lowest few there, each with the symmetry that it nearly had, and the best once more with no symmetry and a bond stretched. The lowest, and up to three others that might be lower at this concentration, were then relaxed in this cell. A form with less symmetry is taken only if it's lower by about 0.03 eV. In r²SCAN, a dopant whose valence differs from the replaced atom's began with a moment, and unless one is given lost it, or was lower without it. A hybrid's own relaxation, which wasn't run, might trap a carrier that this leaves free. On a k-mesh of 6×6×6, shifted off Γ, the best form's forces were large, so it was relaxed again there.", "site": "Ga site, beside 4 N", "point_group": "3m", "keeps_the_site's_symmetry": true, "dopant's_move_ang": 0.01, "bonds_ang": ["N 2.047", "N 2.047", "N 2.047", "N 2.069"], "the_replaced_atom's_bonds_ang": ["N 1.946", "N 1.946", "N 1.946", "N 1.954"], "atoms_near_the_dopant_ang": ["Zr 0.000 0.000 0.000", "N -1.671 -0.965 -0.683", "N 1.671 -0.965 -0.683", "N 0.000 1.929 -0.683", "N 0.000 0.000 2.069"]}, "lattice_strain": {"method": "r²SCAN in VASP 6.6.1 (our patched build): the doped cell's stress, less the undoped cell's and corrected for the plane waves' cutoff and the forces left on its atoms, over the host's stiffness. This is the strain that would free the cell, to first order, averaged over the dopant's orientations. It includes the free carriers' own effect. The bands below are at the undoped lattice, and the gap's further change is the undoped host's under this strain, in r²SCAN.", "known_error": "Against measured lattices, for 17 dopants in Si, Ge, diamond, GaAs, GaSb and two oxides, the median error in the strain over the dopants' density was 0.25 Å³, or 9%, with every sign right, which passed our check. In those oxides, Nb's in SrTiO₃ was 1% too large, and Sn's in In₂O₃ 37% too small. It has no layered host. ", "mean_linear_strain_percent": 1.068, "by_axis_percent": {"across c": 1.11, "along c": 0.984}, "linear_strain_over_the_dopants'_density_ang3": 3.89, "gap's_further_change_eV": -0.216}, "bands": {"method": "Each method is a self-consistent run in VASP 6.6.1 (our patched build) on the structure above, with a Gaussian smearing of 0.08 eV and no spin–orbit coupling. Our own script unfolds its orbitals by projecting them on the host's Bloch states. A doped cell's band edge is where most of the weight of the host's edge state has gone, so the dopant's own states may lie in the gap beyond it. Where the dopant splits degenerate states, an edge or valley is the mean of those that fold onto one k-point of the cell. Changes are from the same cell with no dopant, and an edge's own shift is against the mean potential at the cores of the host's atoms beyond the dopant's neighbours. A share on an atom is that of the weight within all the atoms' spheres. Carriers count as free where over half of their orbital (or 35%, if that gives a whole number of them) lies on the host's few states nearest the edge, or nearly all on its nearest dozen, and the edge itself holds some. Two filled orbitals that share one such state evenly count as one. The plane waves reach 430 eV, with the PAW files Ga_d_GW, N_GW and Zr_sv. The undoped host's Fermi surface for that many carriers comes from fine k-meshes of its primitive cell, in the same method, at 0 K, and gives the rigid bands' values. The unfolded band's shift and slope at one pair of k-points then give the values with the dopant, and those with the same carriers in a uniform background in its place. Those points lie away from the array's Bragg planes, on HSE06's surface for the nearest of 0.5, 1, 2 or 3 carriers in the cell. An ordered array also slows an orbital just by mixing in the host's states that it folds nearby, as a random alloy wouldn't. So the slope is divided by that which the same mixture of up to 14 of the nearest would have in the rigid bands. The Fermi level and the edges keep the array's repulsion between those states, except among nearly level ones, whose mean is taken. The optical mass is ne²/ε₀ωp², with ωp unscreened, so a measured plasma edge lies lower by about √ε∞. It has no enhancement by phonons. None of these functionals has the carriers' dynamical screening, which narrows a real doped crystal's gap, and only the hybrid has part of their exchange. The absorption edge is the lowest vertical transition that the carriers don't block, whether or not it's allowed, with no excitons or band tails. The band that holds no carriers is taken to shift as its edge does. The array folds host states near the conduction edge onto each other, and the dopant's self-consistent potential mixes them. The scattering potential is the root-mean-square matrix element between those that first become nearly level, about 1.21 eV from the edge and 0.61 Å⁻¹ apart, times the cell's volume. Where a second band is nearly level at the same wavevector, the mean includes the element with it too, which may be zero by symmetry. In the Born approximation the rate of scattering between them goes as its square. It isn't a mobility, and says nothing of scattering between other states. It's left out where the dopant mixes them strongly with further levels. Levels are from the doped cell's valence edge, and their ranges are over the k-points that were run. The dopant's own are the states with over a quarter of their weight on it, within the energies that were looked at.", "known_error": "The masses missed our check against measured plasma energies: for 10 pairs of host and dopant, HSE06's median error was 32%, and the meta-GGAs' 19 to 34%. In HSE06, Mo in In₂O₃ got no mass, and counts as a miss. P in Ge was within 1%, Sn in In₂O₃ about 10% too light, C in GaAs 45% too heavy, and Nb in SrTiO₃ 65% too light. Two labs' masses for Al in ZnO themselves differ by a factor of 1.8. The rise of the absorption edge, or of the Fermi level over the valence edge, missed our check: for 10 donors in oxides and GaN, HSE06's was always above the measured one, by a median of 0.24 eV, or 82%, and the meta-GGAs' by 0.23 to 0.29 eV. It had the right order in 39 of the 41 pairs of one lab's samples that differ by over 0.05 eV. The gap's narrowing by carriers missed our check: for Si in β-Ga₂O₃ and Zn in GaAs, HSE06 gave only about 12% of that inferred from measurements, and the meta-GGAs about 5%. Which of a dopant's carriers are bound, and its own levels, weren't checked against measurements, and one dopant in a cell can't be a mixture of charge states. Mo on 6.25% of In₂O₃'s In sites has no free electrons here in HSE06, though measured Mo-doped films have 2 to 5×10²⁰ cm⁻³. In our tests on F in ZnO and Al in Si, a cutoff of 620 eV with finer grids moved the meta-GGAs' change of gap, Fermi level and mass by at most 1%. For Al in 54 atoms of Si, a finer k-mesh moved HSE06's by 3%, 1% and under 1%. The array's shape matters. For 147 dopants in two shapes of cell, scaled to one concentration, r²SCAN's change of gap differed by a median of 0.012 eV (28% of it), and for one in ten by over 0.04 eV, or more than its own size. Between two shapes of cell, for 120 donors and acceptors in r²SCAN, the dopant's effect on the Fermi level differed by a median of 0.006 eV (2% of its depth), and for one in ten by over 0.04 eV (9%). Its effect on the mass differed by under 4% of the mass for nine in ten.", "HSE06, a screened hybrid": {"k_mesh": "3×3×3, through Γ", "spin": "It was started with a moment, and the array's moments are all parallel. An edge's level is the two spins' mean.", "outcome": "States that aren't host-like lie at the Fermi level and pin it, so each dopant gives about 0.66 free electrons to the host's conduction band, or 1.8×10²¹ cm⁻³. That is our estimate of what the band holds once it has one Fermi level with those states, whose own levels are held fixed. The run's coarse k-mesh counts 0.58. It's more sensitive still to the dopant's bonds, which are r²SCAN's in every method. ", "moment_bohr_magnetons": {"in_the_dopant's_sphere": 0.19, "in_its_neighbours'": -0.01}, "undoped_gap_eV": 3.199, "gap_change_eV": -0.061, "conduction_edge": {"shift_eV": -0.201, "weight_kept_percent": 95, "on_the_dopant_percent": 0.9, "minority_spin_over_majority_eV": 0.095}, "valence_edge": {"shift_eV": -0.14, "weight_kept_percent": 85, "on_the_dopant_percent": 0.3, "minority_spin_over_majority_eV": 0.012}, "free_electrons": {"with_the_dopant": {"fermi_level_above_the_conduction_edge_eV": 1.595, "fermi_level_above_the_valence_edge_eV": 4.733, "absorption_edge's_rise_eV": 1.772, "optical_mass_in_electron_masses": 0.517, "unscreened_plasma_energy_eV": 2.2}, "undoped_with_rigid_bands": {"fermi_level_above_the_conduction_edge_eV": 1.591, "absorption_edge's_rise_eV": 1.844, "optical_mass_in_electron_masses": 0.514, "optical_mass_by_axis": {"across c": 0.536, "along c": 0.476}, "unscreened_plasma_energy_eV": 2.2, "states_at_the_fermi_level_per_eV_cm3": 2.6e+21}}, "conduction_band_at_the_level_that_0.5_electrons_for_each_dopant_would_reach": {"slope_over_the_undoped_band's": 1.0, "with_only_the_seven_nearest_put_down_to_the_array": 0.98, "with_the_array's_own_slowing": 0.97, "weight_kept_percent": 90, "on_the_dopant_percent": 3.2, "mostly_in_its_shell": "d", "on_the_replaced_atom_when_undoped_percent": 2.2}, "scattering_potential_for_electrons_eV_ang3": 38.0, "dopant's_own_levels": [{"shell": "d", "lies": "in the conduction band", "spin": "majority", "mean_eV": 4.96, "range_eV": [4.63, 5.24], "filled_percent": 18, "on_the_dopant_percent": 60}, {"shell": "d", "lies": "in the conduction band", "spin": "majority", "mean_eV": 5.3, "range_eV": [5.16, 5.39], "filled_percent": 0, "on_the_dopant_percent": 50}, {"shell": "d", "lies": "in the conduction band", "spin": "minority", "mean_eV": 5.32, "range_eV": [5.0, 5.52], "filled_percent": 0, "on_the_dopant_percent": 53}, {"shell": "d", "lies": "in the conduction band", "spin": "majority", "mean_eV": 5.89, "range_eV": [5.79, 6.32], "filled_percent": 0, "on_the_dopant_percent": 44}, {"shell": "d", "lies": "in the conduction band", "spin": "minority", "mean_eV": 6.01, "range_eV": [5.77, 6.39], "filled_percent": 0, "on_the_dopant_percent": 50}], "energies_looked_at_eV": [-1.1, 6.6]}, "r²SCAN, a meta-GGA": {"k_mesh": "6×6×6, shifted off Γ", "spin": "It was started with a moment, and the array's moments are all parallel. An edge's level is the two spins' mean.", "outcome": "States that aren't host-like lie at the Fermi level and pin it, so each dopant gives about 0.63 free electrons to the host's conduction band, or 1.7×10²¹ cm⁻³. That is our estimate of what the band holds once it has one Fermi level with those states, whose own levels are held fixed. The run's coarse k-mesh counts 0.72. It's more sensitive still to the dopant's bonds, which are r²SCAN's in every method. ", "moment_bohr_magnetons": {"in_the_dopant's_sphere": 0.15, "in_its_neighbours'": -0.01}, "undoped_gap_eV": 2.327, "gap_change_eV": 0.094, "conduction_edge": {"shift_eV": -0.028, "weight_kept_percent": 95, "on_the_dopant_percent": 0.9, "minority_spin_over_majority_eV": 0.012}, "valence_edge": {"shift_eV": -0.122, "weight_kept_percent": 84, "on_the_dopant_percent": 0.3, "minority_spin_over_majority_eV": 0.002}, "free_electrons": {"with_the_dopant": {"fermi_level_above_the_conduction_edge_eV": 1.557, "fermi_level_above_the_valence_edge_eV": 3.978, "absorption_edge's_rise_eV": 1.883}, "undoped_with_rigid_bands": {"fermi_level_above_the_conduction_edge_eV": 1.557, "absorption_edge's_rise_eV": 1.792, "optical_mass_in_electron_masses": 0.526, "optical_mass_by_axis": {"across c": 0.548, "along c": 0.488}, "unscreened_plasma_energy_eV": 2.13, "states_at_the_fermi_level_per_eV_cm3": 2.6e+21}, "rigid_bands'_change_with_spin_orbit_coupling": {"fermi_level's_depth_eV": 0.001, "optical_mass_percent": 0}}, "scattering_potential_for_electrons_eV_ang3": 26.0, "dopant's_own_levels": [{"shell": "d", "lies": "in the conduction band", "spin": "majority", "mean_eV": 4.01, "range_eV": [3.88, 4.12], "filled_percent": 23, "on_the_dopant_percent": 66}, {"shell": "d", "lies": "in the conduction band", "spin": "minority", "mean_eV": 4.25, "range_eV": [4.07, 4.33], "filled_percent": 0, "on_the_dopant_percent": 65}, {"shell": "d", "lies": "in the conduction band", "spin": "majority", "mean_eV": 4.43, "range_eV": [4.4, 4.48], "filled_percent": 0, "on_the_dopant_percent": 60}, {"shell": "d", "lies": "in the conduction band", "spin": "majority", "mean_eV": 4.66, "range_eV": [3.88, 5.54], "filled_percent": 2, "on_the_dopant_percent": 48}, {"shell": "d", "lies": "in the conduction band", "spin": "minority", "mean_eV": 4.67, "range_eV": [4.09, 5.57], "filled_percent": 0, "on_the_dopant_percent": 49}], "energies_looked_at_eV": [-1.1, 5.9], "notes": ["We couldn't follow the unfolded band at the sampled k-points, where the dopant mixes strongly with it or another band crosses it, so it's given no mass, and its Fermi level takes the host's band as rigid beyond the edge."]}, "TASK, a meta-GGA made for band gaps": {"k_mesh": "6×6×6, shifted off Γ", "spin": "It was started with a moment, and the array's moments are all parallel. An edge's level is the two spins' mean.", "outcome": "States that aren't host-like lie at the Fermi level and pin it, so each dopant gives about 0.58 free electrons to the host's conduction band, or 1.6×10²¹ cm⁻³. That is our estimate of what the band holds once it has one Fermi level with those states, whose own levels are held fixed. The run's coarse k-mesh counts 0.60. It's more sensitive still to the dopant's bonds, which are r²SCAN's in every method. ", "moment_bohr_magnetons": {"in_the_dopant's_sphere": 0.27, "in_its_neighbours'": -0.05}, "undoped_gap_eV": 2.987, "gap_change_eV": 0.085, "conduction_edge": {"shift_eV": -0.046, "weight_kept_percent": 94, "on_the_dopant_percent": 0.8, "minority_spin_over_majority_eV": 0.038}, "valence_edge": {"shift_eV": -0.131, "weight_kept_percent": 84, "on_the_dopant_percent": 0.3, "minority_spin_over_majority_eV": 0.002}, "free_electrons": {"with_the_dopant": {"fermi_level_above_the_conduction_edge_eV": 1.456, "fermi_level_above_the_valence_edge_eV": 4.527, "absorption_edge's_rise_eV": 1.762, "optical_mass_in_electron_masses": 0.509, "unscreened_plasma_energy_eV": 2.08}, "undoped_with_rigid_bands": {"fermi_level_above_the_conduction_edge_eV": 1.498, "absorption_edge's_rise_eV": 1.725, "optical_mass_in_electron_masses": 0.487, "optical_mass_by_axis": {"across c": 0.509, "along c": 0.448}, "unscreened_plasma_energy_eV": 2.12, "states_at_the_fermi_level_per_eV_cm3": 2.3e+21}}, "conduction_band_at_the_level_that_0.5_electrons_for_each_dopant_would_reach": {"slope_over_the_undoped_band's": 0.96, "with_only_the_seven_nearest_put_down_to_the_array": 0.94, "with_the_array's_own_slowing": 0.92, "weight_kept_percent": 81, "on_the_dopant_percent": 6.7, "mostly_in_its_shell": "d", "on_the_replaced_atom_when_undoped_percent": 2.3}, "scattering_potential_for_electrons_eV_ang3": 26.0, "dopant's_own_levels": [{"shell": "d", "lies": "in the conduction band", "spin": "majority", "mean_eV": 4.55, "range_eV": [4.41, 4.65], "filled_percent": 35, "on_the_dopant_percent": 68}, {"shell": "d", "lies": "in the conduction band", "spin": "majority", "mean_eV": 5.0, "range_eV": [4.94, 5.11], "filled_percent": 0, "on_the_dopant_percent": 71}, {"shell": "d", "lies": "in the conduction band", "spin": "minority", "mean_eV": 5.09, "range_eV": [4.93, 5.15], "filled_percent": 0, "on_the_dopant_percent": 66}, {"shell": "d", "lies": "in the conduction band", "spin": "majority", "mean_eV": 5.32, "range_eV": [4.41, 6.3], "filled_percent": 3, "on_the_dopant_percent": 48}, {"shell": "d", "lies": "in the conduction band", "spin": "minority", "mean_eV": 5.54, "range_eV": [4.91, 7.0], "filled_percent": 0, "on_the_dopant_percent": 49}], "energies_looked_at_eV": [-1.1, 6.6], "notes": ["The mass with the dopant is rough, and may change much with the cell, since the band keeps only 70% of its weight at the sampled k-points."]}, "LAK, a meta-GGA made for gaps and bonding": {"k_mesh": "6×6×6, shifted off Γ", "spin": "It was started with a moment, and the array's moments are all parallel. An edge's level is the two spins' mean.", "outcome": "States that aren't host-like lie at the Fermi level and pin it, so each dopant gives about 0.62 free electrons to the host's conduction band, or 1.7×10²¹ cm⁻³. That is our estimate of what the band holds once it has one Fermi level with those states, whose own levels are held fixed. The run's coarse k-mesh counts 0.65. It's more sensitive still to the dopant's bonds, which are r²SCAN's in every method. ", "moment_bohr_magnetons": {"in_the_dopant's_sphere": 0.22, "in_its_neighbours'": -0.02}, "undoped_gap_eV": 2.704, "gap_change_eV": 0.105, "conduction_edge": {"shift_eV": -0.017, "weight_kept_percent": 95, "on_the_dopant_percent": 0.9, "minority_spin_over_majority_eV": 0.02}, "valence_edge": {"shift_eV": -0.123, "weight_kept_percent": 84, "on_the_dopant_percent": 0.3, "minority_spin_over_majority_eV": 0.002}, "free_electrons": {"with_the_dopant": {"fermi_level_above_the_conduction_edge_eV": 1.457, "fermi_level_above_the_valence_edge_eV": 4.267, "absorption_edge's_rise_eV": 1.788, "optical_mass_in_electron_masses": 0.541, "unscreened_plasma_energy_eV": 2.08}, "undoped_with_rigid_bands": {"fermi_level_above_the_conduction_edge_eV": 1.51, "absorption_edge's_rise_eV": 1.74, "optical_mass_in_electron_masses": 0.517, "optical_mass_by_axis": {"across c": 0.537, "along c": 0.48}, "unscreened_plasma_energy_eV": 2.13, "states_at_the_fermi_level_per_eV_cm3": 2.5e+21}}, "conduction_band_at_the_level_that_0.5_electrons_for_each_dopant_would_reach": {"slope_over_the_undoped_band's": 0.96, "with_only_the_seven_nearest_put_down_to_the_array": 0.94, "with_the_array's_own_slowing": 0.93, "weight_kept_percent": 85, "on_the_dopant_percent": 5.4, "mostly_in_its_shell": "d", "on_the_replaced_atom_when_undoped_percent": 2.3}, "scattering_potential_for_electrons_eV_ang3": 25.0, "dopant's_own_levels": [{"shell": "d", "lies": "in the conduction band", "spin": "majority", "mean_eV": 4.28, "range_eV": [4.15, 4.37], "filled_percent": 32, "on_the_dopant_percent": 68}, {"shell": "d", "lies": "in the conduction band", "spin": "minority", "mean_eV": 4.66, "range_eV": [4.53, 4.73], "filled_percent": 0, "on_the_dopant_percent": 67}, {"shell": "d", "lies": "in the conduction band", "spin": "majority", "mean_eV": 4.71, "range_eV": [4.66, 4.78], "filled_percent": 0, "on_the_dopant_percent": 70}, {"shell": "d", "lies": "in the conduction band", "spin": "majority", "mean_eV": 5.01, "range_eV": [4.16, 5.89], "filled_percent": 2, "on_the_dopant_percent": 47}, {"shell": "d", "lies": "in the conduction band", "spin": "minority", "mean_eV": 5.07, "range_eV": [4.51, 5.94], "filled_percent": 0, "on_the_dopant_percent": 50}], "energies_looked_at_eV": [-1.1, 6.3]}}, "run_times": ["PBEsol relaxation of a doped cell in VASP, 6 runs (72 atoms): 172 to 338 s each on 16 vCPUs (AMD EPYC).", "r²SCAN relaxation of a doped cell in VASP, 4 runs (32 to 72 atoms): 708 to 5,129 s each on 32 vCPUs (AMD EPYC, Intel Xeon).", "r²SCAN relaxation of a doped cell in VASP, 2 runs (32 atoms): 311 to 800 s each on 16 vCPUs (AMD EPYC, Intel Xeon).", "r²SCAN bands of the doped cell in VASP, 2 runs (32 atoms): 439 to 559 s each on 32 vCPUs (Intel Xeon).", "r²SCAN stress of the doped cell in VASP, 2 runs (32 atoms): 771 to 891 s each on 32 vCPUs (AMD EPYC).", "r²SCAN stress of the undoped cell in VASP (32 atoms): 796 s on 16 vCPUs (AMD EPYC).", "r²SCAN bands of the undoped cell in VASP (32 atoms): 345 s on 16 vCPUs (AMD EPYC).", "r²SCAN bands of the undoped cell with carriers in a uniform background in VASP (32 atoms): 261 s on 16 vCPUs (AMD EPYC).", "TASK bands of the doped cell in VASP (32 atoms): 798 s on 32 vCPUs (Intel Xeon).", "TASK bands of the undoped cell in VASP (32 atoms): 680 s on 16 vCPUs (AMD EPYC).", "LAK bands of the doped cell in VASP (32 atoms): 711 s on 32 vCPUs (AMD EPYC).", "LAK bands of the undoped cell in VASP (32 atoms): 426 s on 16 vCPUs (Intel Xeon).", "HSE06 bands of the doped cell in VASP (32 atoms): 7,105 s on 32 vCPUs (AMD EPYC).", "HSE06 bands of the undoped cell in VASP (32 atoms): 2,958 s on 32 vCPUs (AMD EPYC)."]}